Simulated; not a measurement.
{"material": "amorphous Be₀.₉Ba₀.₁O₁ on 4H-SiC", "family": "amorphous insulators on GaN and silicon carbide", "design": {"channel": "4H-SiC", "host": "Be", "guest": "Ba", "share": 0.1, "nitrogen": 0}, "what": "one periodic stack of amorphous Be₀.₉Ba₀.₁O₁ and 4H-SiC(0001), with two interfaces", "formula": "Ba7Be59C120H24O78Si120", "method": "Quenched from the melt with the learned potential PET-MAD, and partly relaxed in r²SCAN with the channel's inner planes held. The barriers use this stack's line-up, HSE06 edges for the channel, and dielectric-dependent PBE0 edges for the vibrating glass. The channel is two mirrored halves, whose backs are capped with hydrogen and face each other across a gap.", "check_against_measurements": {"summary": "Barriers for holes were compared with 18 photoemission values from three groups, mostly of simple oxides on GaN. A change of insulator within one group's values was 0.63 eV off, against 1.03 eV for predicting no change, but among the metal oxides alone it was hardly better than predicting no change. Barriers for electrons failed the same check (1.6 eV off, no better than no change), and oxynitrides, the interface's own dipole and the other properties are unchecked.", "properties": {"barrier for holes": {"bar": "missed, with an error in a change of 0.63 eV, where 0.5 was allowed and predicting no change gives 1.03", "least_change_taken_as_resolved": "0.65 eV"}}, "failed": {"barrier for electrons": "an error in a change of 1.63 eV, against a bar of 0.50 and 1.60 for predicting no change"}}, "known_limit": "Against 12 measured cases on GaN and SiC, ten of this method's conduction edges were within about 0.8 eV, as often high as low. MgO's was about 3 eV too low, and that of an oxide of Al and Ti 1.5 eV too high. So a change in the barrier for electrons between insulators was no better than predicting none.", "caveats": ["By our own rule, a cell is partly crystallised if its cations' strongest Bragg peak is over half a perfect crystal's. Glassy ones have 0.15 to 0.4 of it, and some lie between.", "The hybrid's gaps of these glasses can miss those of real films by about 2 eV either way. Silica's is 9.9 eV against a measured 8.9 (Afanas'ev and Stesmans, 2000), and MgO's barriers on GaN are 2.3 eV for holes and 0.1 for electrons, against a measured 1.2 and 2.8 (Supardan and colleagues, 2019)."], "quench_ps": 14.1, "partly_crystallised": false, "strongest_bragg_peak_of_the_cations": 0.108, "barriers_ev": {"electrons": 1.218, "holes": 3.077}, "r2scan_gap_at_one_k_point_ev": 2.962, "largest_force_left_ev_angstrom": 0.137, "structure_from_learned_potential": {"lattice_angstrom": [[9.228, 5.328, 0.0], [-9.228, 5.328, 0.0], [0.0, 0.0, 45.243]], "sites_fractional": [["Si", 0.9994, 0.5029, 0.6048], ["Si", 0.1657, 0.8305, 0.6042], ["Si", 0.007, 0.9994, 0.6074], ["Si", 0.1703, 0.3382, 0.6081], ["Si", 0.3384, 0.6651, 0.605], ["Si", 0.3336, 0.1624, 0.607], ["Si", 0.5072, 0.5023, 0.6067], ["Si", 0.6698, 0.8313, 0.6041], ["Si", 0.501, 0.9914, 0.6058], ["Si", 0.6706, 0.3308, 0.6055], ["Si", 0.8366, 0.665, 0.6046], ["Si", 0.8273, 0.1596, 0.6067], ["C", 0.1698, 0.6654, 0.5915], ["C", 0.3354, 0.9966, 0.5922], ["C", 0.1693, 0.1694, 0.5931], ["C", 0.3375, 0.499, 0.5924], ["C", 0.5026, 0.8298, 0.5904], ["C", 0.5019, 0.3317, 0.5935], ["C", 0.6708, 0.6661, 0.5913], ["C", 0.8382, 0.9996, 0.5927], ["C", 0.6643, 0.1622, 0.5919], ["C", 0.833, 0.4981, 0.5904], ["C", 0.0007, 0.8325, 0.5911], ["C", 0.9979, 0.3314, 0.594], ["Si", 0.1673, 0.6665, 0.5498], ["Si", 0.3338, 0.9996, 0.5503], ["Si", 0.167, 0.1675, 0.551], ["Si", 0.3341, 0.4994, 0.5504], ["Si", 0.5001, 0.8327, 0.5495], ["Si", 0.4999, 0.333, 0.5508], ["Si", 0.6672, 0.6664, 0.5498], ["Si", 0.8349, 0.0004, 0.5505], ["Si", 0.666, 0.1658, 0.5501], ["Si", 0.8331, 0.4996, 0.5495], ["Si", 0.9998, 0.8335, 0.5498], ["Si", 0.9994, 0.3325, 0.5509], ["C", 0.1667, 0.5, 0.5363], ["C", 0.3333, 0.8333, 0.5363], ["C", 0.1667, 1.0, 0.5363], ["C", 0.3333, 0.3333, 0.5363], ["C", 0.5, 0.6667, 0.5363], ["C", 0.5, 0.1667, 0.5363], ["C", 0.6667, 0.5, 0.5363], ["C", 0.8333, 0.8333, 0.5363], ["C", 0.6667, 1.0, 0.5363], ["C", 0.8333, 0.3333, 0.5363], ["C", 0.0, 0.6667, 0.5363], ["C", 0.0, 0.1667, 0.5363], ["Si", 0.1667, 0.5, 0.4944], ["Si", 0.3333, 0.8333, 0.4944], ["Si", 0.1667, 1.0, 0.4944], ["Si", 0.3333, 0.3333, 0.4944], ["Si", 0.5, 0.6667, 0.4944], ["Si", 0.5, 0.1667, 0.4944], ["Si", 0.6667, 0.5, 0.4944], ["Si", 0.8333, 0.8333, 0.4944], ["Si", 0.6667, 1.0, 0.4944], ["Si", 0.8333, 0.3333, 0.4944], ["Si", 0.0, 0.6667, 0.4944], ["Si", 0.0, 0.1667, 0.4944], ["C", 0.1667, 0.6667, 0.4805], ["C", 0.3333, 0.0, 0.4805], ["C", 0.1667, 0.1667, 0.4805], ["C", 0.3333, 0.5, 0.4805], ["C", 0.5, 0.8333, 0.4805], ["C", 0.5, 0.3333, 0.4805], ["C", 0.6667, 0.6667, 0.4805], ["C", 0.8333, 0.0, 0.4805], ["C", 0.6667, 0.1667, 0.4805], ["C", 0.8333, 0.5, 0.4805], ["C", 0.0, 0.8333, 0.4805], ["C", 0.0, 0.3333, 0.4805], ["Si", 0.1667, 0.6667, 0.4387], ["Si", 0.3333, 0.0, 0.4387], ["Si", 0.1667, 0.1667, 0.4387], ["Si", 0.3333, 0.5, 0.4387], ["Si", 0.5, 0.8333, 0.4387], ["Si", 0.5, 0.3333, 0.4387], ["Si", 0.6667, 0.6667, 0.4387], ["Si", 0.8333, 0.0, 0.4387], ["Si", 0.6667, 0.1667, 0.4387], ["Si", 0.8333, 0.5, 0.4387], ["Si", 0.0, 0.8333, 0.4387], ["Si", 0.0, 0.3333, 0.4387], ["C", 1.0, 0.5, 0.425], ["C", 0.1667, 0.8333, 0.425], ["C", 0.0, 0.0, 0.425], ["C", 0.1667, 0.3333, 0.425], ["C", 0.3333, 0.6667, 0.425], ["C", 0.3333, 0.1667, 0.425], ["C", 0.5, 0.5, 0.425], ["C", 0.6667, 0.8333, 0.425], ["C", 0.5, 1.0, 0.425], ["C", 0.6667, 0.3333, 0.425], ["C", 0.8333, 0.6667, 0.425], ["C", 0.8333, 0.1667, 0.425], ["Si", 1.0, 0.5, 0.3831], ["Si", 0.1667, 0.8333, 0.3831], ["Si", 0.0, 0.0, 0.3831], ["Si", 0.1667, 0.3333, 0.3831], ["Si", 0.3333, 0.6667, 0.3831], ["Si", 0.3333, 0.1667, 0.3831], ["Si", 0.5, 0.5, 0.3831], ["Si", 0.6667, 0.8333, 0.3831], ["Si", 0.5, 1.0, 0.3831], ["Si", 0.6667, 0.3333, 0.3831], ["Si", 0.8333, 0.6667, 0.3831], ["Si", 0.8333, 0.1667, 0.3831], ["C", 0.1667, 0.6667, 0.3692], ["C", 0.3333, 0.0, 0.3692], ["C", 0.1667, 0.1667, 0.3692], ["C", 0.3333, 0.5, 0.3692], ["C", 0.5, 0.8333, 0.3692], ["C", 0.5, 0.3333, 0.3692], ["C", 0.6667, 0.6667, 0.3692], ["C", 0.8333, 0.0, 0.3692], ["C", 0.6667, 0.1667, 0.3692], ["C", 0.8333, 0.5, 0.3692], ["C", 0.0, 0.8333, 0.3692], ["C", 0.0, 0.3333, 0.3692], ["H", 0.1667, 0.6667, 0.3455], ["H", 0.3333, 0.0, 0.3455], ["H", 0.1667, 0.1667, 0.3455], ["H", 0.3333, 0.5, 0.3455], ["H", 0.5, 0.8333, 0.3455], ["H", 0.5, 0.3333, 0.3455], ["H", 0.6667, 0.6667, 0.3455], ["H", 0.8333, 0.0, 0.3455], ["H", 0.6667, 0.1667, 0.3455], ["H", 0.8333, 0.5, 0.3455], ["H", 0.0, 0.8333, 0.3455], ["H", 0.0, 0.3333, 0.3455], ["Si", 0.0041, 0.4995, 0.9989], ["Si", 0.1698, 0.8404, 0.9994], ["Si", 0.0022, 0.0036, 0.0027], ["Si", 0.1616, 0.331, 0.9995], ["Si", 0.3383, 0.6742, 0.9991], ["Si", 0.3302, 0.169, 0.0009], ["Si", 0.4994, 0.5038, 0.9995], ["Si", 0.668, 0.8354, 0.9997], ["Si", 0.4969, 0.0046, 0.0018], ["Si", 0.667, 0.3349, 0.9997], ["Si", 0.8383, 0.6737, 0.9989], ["Si", 0.8268, 0.1683, 0.9983], ["C", 0.1694, 0.6711, 0.0124], ["C", 0.3321, 0.0043, 0.0152], ["C", 0.167, 0.1711, 0.0151], ["C", 0.3304, 0.5022, 0.0125], ["C", 0.5025, 0.838, 0.014], ["C", 0.4996, 0.3368, 0.013], ["C", 0.6684, 0.669, 0.0135], ["C", 0.8322, 0.0028, 0.0131], ["C", 0.6644, 0.1688, 0.0147], ["C", 0.8366, 0.5041, 0.0121], ["C", 0.0024, 0.8361, 0.0146], ["C", 0.997, 0.3317, 0.0136], ["Si", 0.1673, 0.6674, 0.055], ["Si", 0.3329, 0.0007, 0.0562], ["Si", 0.1669, 0.1678, 0.0563], ["Si", 0.3324, 0.5005, 0.0551], ["Si", 0.5005, 0.8339, 0.0557], ["Si", 0.5001, 0.334, 0.0553], ["Si", 0.6672, 0.6671, 0.0554], ["Si", 0.8325, 0.0005, 0.0554], ["Si", 0.6666, 0.1671, 0.0558], ["Si", 0.8341, 0.5009, 0.0548], ["Si", 0.0005, 0.8333, 0.0559], ["Si", 0.9992, 0.3328, 0.0553], ["C", 0.1667, 0.5, 0.0694], ["C", 0.3333, 0.8333, 0.0694], ["C", 0.1667, 1.0, 0.0694], ["C", 0.3333, 0.3333, 0.0694], ["C", 0.5, 0.6667, 0.0694], ["C", 0.5, 0.1667, 0.0694], ["C", 0.6667, 0.5, 0.0694], ["C", 0.8333, 0.8333, 0.0694], ["C", 0.6667, 1.0, 0.0694], ["C", 0.8333, 0.3333, 0.0694], ["C", 0.0, 0.6667, 0.0694], ["C", 0.0, 0.1667, 0.0694], ["Si", 0.1667, 0.5, 0.1113], ["Si", 0.3333, 0.8333, 0.1113], ["Si", 0.1667, 1.0, 0.1113], ["Si", 0.3333, 0.3333, 0.1113], ["Si", 0.5, 0.6667, 0.1113], ["Si", 0.5, 0.1667, 0.1113], ["Si", 0.6667, 0.5, 0.1113], ["Si", 0.8333, 0.8333, 0.1113], ["Si", 0.6667, 1.0, 0.1113], ["Si", 0.8333, 0.3333, 0.1113], ["Si", 0.0, 0.6667, 0.1113], ["Si", 0.0, 0.1667, 0.1113], ["C", 0.1667, 0.6667, 0.1252], ["C", 0.3333, 0.0, 0.1252], ["C", 0.1667, 0.1667, 0.1252], ["C", 0.3333, 0.5, 0.1252], ["C", 0.5, 0.8333, 0.1252], ["C", 0.5, 0.3333, 0.1252], ["C", 0.6667, 0.6667, 0.1252], ["C", 0.8333, 0.0, 0.1252], ["C", 0.6667, 0.1667, 0.1252], ["C", 0.8333, 0.5, 0.1252], ["C", 0.0, 0.8333, 0.1252], ["C", 0.0, 0.3333, 0.1252], ["Si", 0.1667, 0.6667, 0.167], ["Si", 0.3333, 0.0, 0.167], ["Si", 0.1667, 0.1667, 0.167], ["Si", 0.3333, 0.5, 0.167], ["Si", 0.5, 0.8333, 0.167], ["Si", 0.5, 0.3333, 0.167], ["Si", 0.6667, 0.6667, 0.167], ["Si", 0.8333, 0.0, 0.167], ["Si", 0.6667, 0.1667, 0.167], ["Si", 0.8333, 0.5, 0.167], ["Si", 0.0, 0.8333, 0.167], ["Si", 0.0, 0.3333, 0.167], ["C", 1.0, 0.5, 0.1808], ["C", 0.1667, 0.8333, 0.1808], ["C", 0.0, 0.0, 0.1808], ["C", 0.1667, 0.3333, 0.1808], ["C", 0.3333, 0.6667, 0.1808], ["C", 0.3333, 0.1667, 0.1808], ["C", 0.5, 0.5, 0.1808], ["C", 0.6667, 0.8333, 0.1808], ["C", 0.5, 1.0, 0.1808], ["C", 0.6667, 0.3333, 0.1808], ["C", 0.8333, 0.6667, 0.1808], ["C", 0.8333, 0.1667, 0.1808], ["Si", 1.0, 0.5, 0.2226], ["Si", 0.1667, 0.8333, 0.2226], ["Si", 0.0, 0.0, 0.2226], ["Si", 0.1667, 0.3333, 0.2226], ["Si", 0.3333, 0.6667, 0.2226], ["Si", 0.3333, 0.1667, 0.2226], ["Si", 0.5, 0.5, 0.2226], ["Si", 0.6667, 0.8333, 0.2226], ["Si", 0.5, 1.0, 0.2226], ["Si", 0.6667, 0.3333, 0.2226], ["Si", 0.8333, 0.6667, 0.2226], ["Si", 0.8333, 0.1667, 0.2226], ["C", 0.1667, 0.6667, 0.2365], ["C", 0.3333, 0.0, 0.2365], ["C", 0.1667, 0.1667, 0.2365], ["C", 0.3333, 0.5, 0.2365], ["C", 0.5, 0.8333, 0.2365], ["C", 0.5, 0.3333, 0.2365], ["C", 0.6667, 0.6667, 0.2365], ["C", 0.8333, 0.0, 0.2365], ["C", 0.6667, 0.1667, 0.2365], ["C", 0.8333, 0.5, 0.2365], ["C", 0.0, 0.8333, 0.2365], ["C", 0.0, 0.3333, 0.2365], ["H", 0.1667, 0.6667, 0.2602], ["H", 0.3333, 0.0, 0.2602], ["H", 0.1667, 0.1667, 0.2602], ["H", 0.3333, 0.5, 0.2602], ["H", 0.5, 0.8333, 0.2602], ["H", 0.5, 0.3333, 0.2602], ["H", 0.6667, 0.6667, 0.2602], ["H", 0.8333, 0.0, 0.2602], ["H", 0.6667, 0.1667, 0.2602], ["H", 0.8333, 0.5, 0.2602], ["H", 0.0, 0.8333, 0.2602], ["H", 0.0, 0.3333, 0.2602], ["Be", 0.9102, 0.8593, 0.9507], ["O", 0.94, 0.0562, 0.8257], ["Be", 0.0101, 0.4453, 0.6665], ["O", 0.643, 0.8067, 0.7433], ["Be", 0.6469, 0.4885, 0.7417], ["Be", 0.8552, 0.1384, 0.7636], ["O", 0.7155, 0.0348, 0.8429], ["O", 0.0878, 0.3829, 0.7297], ["Be", 0.7858, 0.3822, 0.7566], ["O", 0.857, 0.8805, 0.9207], ["Ba", 0.8333, 0.2941, 0.878], ["O", 0.504, 0.4883, 0.7341], ["Be", 0.1525, 0.1484, 0.9506], ["O", 0.3148, 0.1742, 0.8696], ["O", 0.9206, 0.6145, 0.8034], ["O", 0.3196, 0.6489, 0.8816], ["Be", 0.9148, 0.3282, 0.7178], ["O", 0.6657, 0.8292, 0.6406], ["Be", 0.1721, 0.6877, 0.6966], ["O", 0.0124, 0.0062, 0.9665], ["Be", 0.8132, 0.4505, 0.8086], ["Be", 0.2731, 0.7949, 0.7529], ["Ba", 0.5369, 0.0856, 0.7765], ["Be", 0.6973, 0.8164, 0.9287], ["Be", 0.5144, 0.7209, 0.7633], ["Be", 0.6068, 0.6158, 0.8155], ["Be", 0.2118, 0.5136, 0.7105], ["O", 0.5489, 0.6904, 0.9168], ["O", 0.3054, 0.1531, 0.9646], ["O", 0.0252, 0.4903, 0.9634], ["O", 0.1776, 0.3678, 0.6438], ["O", 0.976, 0.8971, 0.7261], ["O", 0.8436, 0.6513, 0.6413], ["O", 0.0095, 0.2328, 0.7781], ["O", 0.3463, 0.6693, 0.6417], ["Be", 0.4871, 0.5626, 0.7061], ["O", 0.3461, 0.9527, 0.7369], ["O", 0.3382, 0.0361, 0.9162], ["Be", 0.3571, 0.3891, 0.7477], ["O", 0.3344, 0.4957, 0.6944], ["Be", 0.7293, 0.8517, 0.7753], ["O", 0.6294, 0.3442, 0.7527], ["O", 0.1476, 0.8268, 0.6405], ["O", 0.4904, 0.0549, 0.8669], ["O", 0.2323, 0.3842, 0.8687], ["Be", 0.8644, 0.0492, 0.8559], ["Ba", 0.5786, 0.4116, 0.9194], ["O", 0.6338, 0.184, 0.9159], ["O", 0.3197, 0.136, 0.6424], ["Be", 0.7648, 0.5555, 0.8534], ["Be", 0.1804, 0.9893, 0.6546], ["Be", 0.8682, 0.7766, 0.7464], ["O", 0.0944, 0.5255, 0.7805], ["O", 0.733, 0.4822, 0.6898], ["O", 0.1508, 0.5439, 0.6814], ["O", 0.497, 0.4534, 0.8127], ["O", 0.9946, 0.5297, 0.6406], ["Be", 0.3811, 0.82, 0.657], ["O", 0.9158, 0.1006, 0.8854], ["Be", 0.0043, 0.6864, 0.6552], ["Be", 0.0686, 0.5173, 0.7448], ["O", 0.1454, 0.3073, 0.9626], ["Be", 0.1847, 0.4137, 0.8376], ["O", 0.7487, 0.6713, 0.8327], ["O", 0.711, 0.9681, 0.6913], ["O", 0.8027, 0.1697, 0.9629], ["Be", 0.1392, 0.3116, 0.7545], ["O", 0.7034, 0.4084, 0.8335], ["Be", 0.0657, 0.6567, 0.7889], ["Be", 0.2681, 0.5175, 0.6631], ["Ba", 0.1492, 0.0208, 0.7754], ["O", 0.2157, 0.2764, 0.8209], ["O", 0.4973, 0.5196, 0.9636], ["Ba", 0.051, 0.6717, 0.9195], ["O", 0.3821, 0.7336, 0.7741], ["O", 0.7975, 0.6209, 0.7384], ["O", 0.3744, 0.6995, 0.9622], ["Be", 0.4476, 0.8633, 0.9478], ["Be", 0.4127, 0.1256, 0.8514], ["O", 0.2951, 0.4471, 0.7731], ["Be", 0.3078, 0.936, 0.7044], ["Be", 0.7014, 0.0925, 0.707], ["O", 0.6088, 0.6912, 0.6907], ["O", 0.4744, 0.0008, 0.9653], ["O", 0.857, 0.8158, 0.7801], ["O", 0.8984, 0.3157, 0.6829], ["Be", 0.8585, 0.5667, 0.7117], ["O", 0.6642, 0.3219, 0.9641], ["O", 0.3015, 0.572, 0.8219], ["O", 0.625, 0.153, 0.6894], ["Be", 0.9832, 0.3685, 0.7949], ["Be", 0.347, 0.685, 0.849], ["Be", 0.4502, 0.7428, 0.807], ["O", 0.1758, 0.8013, 0.7785], ["O", 0.4521, 0.8297, 0.8343], ["Be", 0.5453, 0.3411, 0.821], ["Ba", 0.0367, 0.1454, 0.6894], ["Be", 0.6635, 0.8281, 0.7091], ["Be", 0.0434, 0.213, 0.8142], ["O", 0.6553, 0.8191, 0.963], ["Be", 0.5023, 0.6589, 0.9512], ["O", 0.0992, 0.4448, 0.9131], ["Be", 0.6081, 0.6804, 0.6576], ["Be", 0.7437, 0.2401, 0.6659], ["Be", 0.4885, 0.0438, 0.9036], ["O", 0.4446, 0.178, 0.819], ["O", 0.0232, 0.3468, 0.8274], ["O", 0.8242, 0.3402, 0.7876], ["O", 0.9076, 0.4619, 0.7328], ["Be", 0.0539, 0.8567, 0.7035], ["O", 0.1333, 0.1088, 0.9169], ["Be", 0.3409, 0.4056, 0.8039], ["O", 0.0314, 0.9964, 0.6431], ["O", 0.5834, 0.7237, 0.7956], ["Be", 0.2533, 0.2643, 0.8557], ["O", 0.748, 0.0083, 0.7827], ["O", 0.1881, 0.861, 0.9634], ["O", 0.8128, 0.5473, 0.8842], ["O", 0.1978, 0.9841, 0.69], ["O", 0.2294, 0.2426, 0.7403], ["O", 0.8084, 0.1717, 0.7339], ["O", 0.5363, 0.527, 0.6425], ["Be", 0.259, 0.5693, 0.7858], ["Be", 0.2185, 0.483, 0.891], ["O", 0.017, 0.6982, 0.6919], ["Be", 0.8526, 0.7141, 0.8056], ["O", 0.6915, 0.3403, 0.642], ["Be", 0.9692, 0.0355, 0.9074], ["Be", 0.2568, 0.1015, 0.9008], ["Be", 0.3181, 0.0148, 0.9504], ["Be", 0.553, 0.9755, 0.8497], ["Be", 0.6867, 0.2012, 0.9478], ["Be", 0.6732, 0.9737, 0.6568], ["Be", 0.4496, 0.7431, 0.9026], ["Ba", 0.4705, 0.2632, 0.692], ["O", 0.7894, 0.1322, 0.6424], ["Be", 0.7416, 0.4961, 0.6575], ["O", 0.5056, 0.9597, 0.6417], ["O", 0.8571, 0.704, 0.9629], ["O", 0.3182, 0.8228, 0.6859], ["O", 0.4732, 0.8858, 0.9148], ["Be", 0.0815, 0.4006, 0.9454], ["O", 0.2, 0.6534, 0.7301], ["Be", 0.7904, 0.0255, 0.8148]]}, "structure_after_r2scan": {"lattice_angstrom": [[9.228, 5.328, 0.0], [-9.228, 5.328, 0.0], [0.0, 0.0, 45.243]], "sites_fractional": [["Si", 0.9981, 0.5016, 0.6047], ["Si", 0.1644, 0.8297, 0.6041], ["Si", 0.0052, 0.9982, 0.6071], ["Si", 0.1687, 0.337, 0.6079], ["Si", 0.3367, 0.6641, 0.6048], ["Si", 0.3321, 0.1615, 0.6066], ["Si", 0.5054, 0.501, 0.6065], ["Si", 0.6682, 0.83, 0.604], ["Si", 0.4994, 0.9907, 0.6057], ["Si", 0.6691, 0.3296, 0.6052], ["Si", 0.8352, 0.664, 0.6044], ["Si", 0.826, 0.1583, 0.6065], ["C", 0.1687, 0.6646, 0.5915], ["C", 0.3341, 0.996, 0.5921], ["C", 0.168, 0.1687, 0.593], ["C", 0.336, 0.4979, 0.5923], ["C", 0.5013, 0.829, 0.5904], ["C", 0.5006, 0.3306, 0.5935], ["C", 0.6695, 0.6651, 0.5912], ["C", 0.8369, 0.9984, 0.5927], ["C", 0.6633, 0.1614, 0.5918], ["C", 0.832, 0.4972, 0.5904], ["C", 0.9995, 0.8314, 0.591], ["C", 0.9967, 0.3303, 0.5941], ["Si", 0.1672, 0.6664, 0.5499], ["Si", 0.3337, 0.9993, 0.5502], ["Si", 0.1668, 0.1675, 0.5509], ["Si", 0.3339, 0.4993, 0.5504], ["Si", 0.4999, 0.8324, 0.5495], ["Si", 0.4996, 0.3327, 0.5508], ["Si", 0.6672, 0.6664, 0.5498], ["Si", 0.8346, 0.0, 0.5504], ["Si", 0.6656, 0.1656, 0.5501], ["Si", 0.8328, 0.4994, 0.5495], ["Si", 0.9994, 0.8332, 0.5498], ["Si", 0.999, 0.3322, 0.5509], ["C", 0.1667, 0.5, 0.5363], ["C", 0.3333, 0.8333, 0.5363], ["C", 0.1667, 1.0, 0.5363], ["C", 0.3333, 0.3333, 0.5363], ["C", 0.5, 0.6667, 0.5363], ["C", 0.5, 0.1667, 0.5363], ["C", 0.6667, 0.5, 0.5363], ["C", 0.8333, 0.8333, 0.5363], ["C", 0.6667, 1.0, 0.5363], ["C", 0.8333, 0.3333, 0.5363], ["C", 0.0, 0.6667, 0.5363], ["C", 0.0, 0.1667, 0.5363], ["Si", 0.1667, 0.5, 0.4944], ["Si", 0.3333, 0.8333, 0.4944], ["Si", 0.1667, 1.0, 0.4944], ["Si", 0.3333, 0.3333, 0.4944], ["Si", 0.5, 0.6667, 0.4944], ["Si", 0.5, 0.1667, 0.4944], ["Si", 0.6667, 0.5, 0.4944], ["Si", 0.8333, 0.8333, 0.4944], ["Si", 0.6667, 1.0, 0.4944], ["Si", 0.8333, 0.3333, 0.4944], ["Si", 0.0, 0.6667, 0.4944], ["Si", 0.0, 0.1667, 0.4944], ["C", 0.1667, 0.6667, 0.4805], ["C", 0.3333, 0.0, 0.4805], ["C", 0.1667, 0.1667, 0.4805], ["C", 0.3333, 0.5, 0.4805], ["C", 0.5, 0.8333, 0.4805], ["C", 0.5, 0.3333, 0.4805], ["C", 0.6667, 0.6667, 0.4805], ["C", 0.8333, 0.0, 0.4805], ["C", 0.6667, 0.1667, 0.4805], ["C", 0.8333, 0.5, 0.4805], ["C", 0.0, 0.8333, 0.4805], ["C", 0.0, 0.3333, 0.4805], ["Si", 0.1667, 0.6667, 0.4387], ["Si", 0.3333, 0.0, 0.4387], ["Si", 0.1667, 0.1667, 0.4387], ["Si", 0.3333, 0.5, 0.4387], ["Si", 0.5, 0.8333, 0.4387], ["Si", 0.5, 0.3333, 0.4387], ["Si", 0.6667, 0.6667, 0.4387], ["Si", 0.8333, 0.0, 0.4387], ["Si", 0.6667, 0.1667, 0.4387], ["Si", 0.8333, 0.5, 0.4387], ["Si", 0.0, 0.8333, 0.4387], ["Si", 0.0, 0.3333, 0.4387], ["C", 1.0, 0.5, 0.425], ["C", 0.1667, 0.8333, 0.425], ["C", 0.0, 0.0, 0.425], ["C", 0.1667, 0.3333, 0.425], ["C", 0.3333, 0.6667, 0.425], ["C", 0.3333, 0.1667, 0.425], ["C", 0.5, 0.5, 0.425], ["C", 0.6667, 0.8333, 0.425], ["C", 0.5, 1.0, 0.425], ["C", 0.6667, 0.3333, 0.425], ["C", 0.8333, 0.6667, 0.425], ["C", 0.8333, 0.1667, 0.425], ["Si", 1.0, 0.5, 0.3831], ["Si", 0.1667, 0.8333, 0.3831], ["Si", 0.0, 0.0, 0.3831], ["Si", 0.1667, 0.3333, 0.3831], ["Si", 0.3333, 0.6667, 0.3831], ["Si", 0.3333, 0.1667, 0.3831], ["Si", 0.5, 0.5, 0.3831], ["Si", 0.6667, 0.8333, 0.3831], ["Si", 0.5, 1.0, 0.3831], ["Si", 0.6667, 0.3333, 0.3831], ["Si", 0.8333, 0.6667, 0.3831], ["Si", 0.8333, 0.1667, 0.3831], ["C", 0.1667, 0.6667, 0.3692], ["C", 0.3333, 0.0, 0.3692], ["C", 0.1667, 0.1667, 0.3692], ["C", 0.3333, 0.5, 0.3692], ["C", 0.5, 0.8333, 0.3692], ["C", 0.5, 0.3333, 0.3692], ["C", 0.6667, 0.6667, 0.3692], ["C", 0.8333, 0.0, 0.3692], ["C", 0.6667, 0.1667, 0.3692], ["C", 0.8333, 0.5, 0.3692], ["C", 0.0, 0.8333, 0.3692], ["C", 0.0, 0.3333, 0.3692], ["H", 0.1667, 0.6667, 0.3455], ["H", 0.3333, 0.0, 0.3455], ["H", 0.1667, 0.1667, 0.3455], ["H", 0.3333, 0.5, 0.3455], ["H", 0.5, 0.8333, 0.3455], ["H", 0.5, 0.3333, 0.3455], ["H", 0.6667, 0.6667, 0.3455], ["H", 0.8333, 0.0, 0.3455], ["H", 0.6667, 0.1667, 0.3455], ["H", 0.8333, 0.5, 0.3455], ["H", 0.0, 0.8333, 0.3455], ["H", 0.0, 0.3333, 0.3455], ["Si", 0.0028, 0.4985, 0.9992], ["Si", 0.1689, 0.8394, 0.9995], ["Si", 0.0009, 0.0025, 0.0028], ["Si", 0.1608, 0.3303, 0.9997], ["Si", 0.3368, 0.6725, 0.9994], ["Si", 0.3293, 0.1682, 0.0011], ["Si", 0.4988, 0.5028, 0.9997], ["Si", 0.6671, 0.8341, 0.9999], ["Si", 0.496, 0.0034, 0.0018], ["Si", 0.6663, 0.3338, 0.9997], ["Si", 0.8373, 0.6722, 0.9995], ["Si", 0.8264, 0.1673, 0.9986], ["C", 0.1683, 0.6702, 0.0125], ["C", 0.3315, 0.0035, 0.0151], ["C", 0.1661, 0.1701, 0.0151], ["C", 0.3299, 0.5011, 0.0127], ["C", 0.5017, 0.837, 0.0139], ["C", 0.4992, 0.3359, 0.0129], ["C", 0.6675, 0.6678, 0.0137], ["C", 0.8316, 0.0019, 0.0132], ["C", 0.6637, 0.1678, 0.0146], ["C", 0.8355, 0.5026, 0.0122], ["C", 0.0019, 0.8355, 0.0147], ["C", 0.9965, 0.3312, 0.0138], ["Si", 0.1671, 0.6673, 0.055], ["Si", 0.3327, 0.0006, 0.0561], ["Si", 0.1666, 0.1675, 0.0563], ["Si", 0.3321, 0.5001, 0.0551], ["Si", 0.5005, 0.8339, 0.0557], ["Si", 0.4999, 0.3337, 0.0553], ["Si", 0.667, 0.6668, 0.0554], ["Si", 0.8323, 0.0003, 0.0554], ["Si", 0.6663, 0.1668, 0.0558], ["Si", 0.8338, 0.5005, 0.0549], ["Si", 0.0005, 0.8332, 0.0559], ["Si", 0.999, 0.3324, 0.0554], ["C", 0.1667, 0.5, 0.0694], ["C", 0.3333, 0.8333, 0.0694], ["C", 0.1667, 1.0, 0.0694], ["C", 0.3333, 0.3333, 0.0694], ["C", 0.5, 0.6667, 0.0694], ["C", 0.5, 0.1667, 0.0694], ["C", 0.6667, 0.5, 0.0694], ["C", 0.8333, 0.8333, 0.0694], ["C", 0.6667, 1.0, 0.0694], ["C", 0.8333, 0.3333, 0.0694], ["C", 0.0, 0.6667, 0.0694], ["C", 0.0, 0.1667, 0.0694], ["Si", 0.1667, 0.5, 0.1113], ["Si", 0.3333, 0.8333, 0.1113], ["Si", 0.1667, 1.0, 0.1113], ["Si", 0.3333, 0.3333, 0.1113], ["Si", 0.5, 0.6667, 0.1113], ["Si", 0.5, 0.1667, 0.1113], ["Si", 0.6667, 0.5, 0.1113], ["Si", 0.8333, 0.8333, 0.1113], ["Si", 0.6667, 1.0, 0.1113], ["Si", 0.8333, 0.3333, 0.1113], ["Si", 0.0, 0.6667, 0.1113], ["Si", 0.0, 0.1667, 0.1113], ["C", 0.1667, 0.6667, 0.1252], ["C", 0.3333, 0.0, 0.1252], ["C", 0.1667, 0.1667, 0.1252], ["C", 0.3333, 0.5, 0.1252], ["C", 0.5, 0.8333, 0.1252], ["C", 0.5, 0.3333, 0.1252], ["C", 0.6667, 0.6667, 0.1252], ["C", 0.8333, 0.0, 0.1252], ["C", 0.6667, 0.1667, 0.1252], ["C", 0.8333, 0.5, 0.1252], ["C", 0.0, 0.8333, 0.1252], ["C", 0.0, 0.3333, 0.1252], ["Si", 0.1667, 0.6667, 0.167], ["Si", 0.3333, 0.0, 0.167], ["Si", 0.1667, 0.1667, 0.167], ["Si", 0.3333, 0.5, 0.167], ["Si", 0.5, 0.8333, 0.167], ["Si", 0.5, 0.3333, 0.167], ["Si", 0.6667, 0.6667, 0.167], ["Si", 0.8333, 0.0, 0.167], ["Si", 0.6667, 0.1667, 0.167], ["Si", 0.8333, 0.5, 0.167], ["Si", 0.0, 0.8333, 0.167], ["Si", 0.0, 0.3333, 0.167], ["C", 1.0, 0.5, 0.1808], ["C", 0.1667, 0.8333, 0.1808], ["C", 0.0, 0.0, 0.1808], ["C", 0.1667, 0.3333, 0.1808], ["C", 0.3333, 0.6667, 0.1808], ["C", 0.3333, 0.1667, 0.1808], ["C", 0.5, 0.5, 0.1808], ["C", 0.6667, 0.8333, 0.1808], ["C", 0.5, 1.0, 0.1808], ["C", 0.6667, 0.3333, 0.1808], ["C", 0.8333, 0.6667, 0.1808], ["C", 0.8333, 0.1667, 0.1808], ["Si", 1.0, 0.5, 0.2226], ["Si", 0.1667, 0.8333, 0.2226], ["Si", 0.0, 0.0, 0.2226], ["Si", 0.1667, 0.3333, 0.2226], ["Si", 0.3333, 0.6667, 0.2226], ["Si", 0.3333, 0.1667, 0.2226], ["Si", 0.5, 0.5, 0.2226], ["Si", 0.6667, 0.8333, 0.2226], ["Si", 0.5, 1.0, 0.2226], ["Si", 0.6667, 0.3333, 0.2226], ["Si", 0.8333, 0.6667, 0.2226], ["Si", 0.8333, 0.1667, 0.2226], ["C", 0.1667, 0.6667, 0.2365], ["C", 0.3333, 0.0, 0.2365], ["C", 0.1667, 0.1667, 0.2365], ["C", 0.3333, 0.5, 0.2365], ["C", 0.5, 0.8333, 0.2365], ["C", 0.5, 0.3333, 0.2365], ["C", 0.6667, 0.6667, 0.2365], ["C", 0.8333, 0.0, 0.2365], ["C", 0.6667, 0.1667, 0.2365], ["C", 0.8333, 0.5, 0.2365], ["C", 0.0, 0.8333, 0.2365], ["C", 0.0, 0.3333, 0.2365], ["H", 0.1667, 0.6667, 0.2602], ["H", 0.3333, 0.0, 0.2602], ["H", 0.1667, 0.1667, 0.2602], ["H", 0.3333, 0.5, 0.2602], ["H", 0.5, 0.8333, 0.2602], ["H", 0.5, 0.3333, 0.2602], ["H", 0.6667, 0.6667, 0.2602], ["H", 0.8333, 0.0, 0.2602], ["H", 0.6667, 0.1667, 0.2602], ["H", 0.8333, 0.5, 0.2602], ["H", 0.0, 0.8333, 0.2602], ["H", 0.0, 0.3333, 0.2602], ["Be", 0.9077, 0.8565, 0.9513], ["O", 0.9331, 0.0513, 0.8255], ["Be", 0.0092, 0.4428, 0.666], ["O", 0.6336, 0.8003, 0.7431], ["Be", 0.6434, 0.4849, 0.7414], ["Be", 0.8508, 0.1331, 0.7629], ["O", 0.7063, 0.0263, 0.8424], ["O", 0.085, 0.3805, 0.7293], ["Be", 0.7814, 0.3778, 0.7562], ["O", 0.8546, 0.8737, 0.921], ["Ba", 0.8258, 0.2882, 0.8777], ["O", 0.5009, 0.4844, 0.7338], ["Be", 0.1487, 0.1469, 0.9508], ["O", 0.3009, 0.1632, 0.8686], ["O", 0.913, 0.6058, 0.804], ["O", 0.3123, 0.6377, 0.8816], ["Be", 0.9118, 0.3253, 0.7173], ["O", 0.6643, 0.8271, 0.6406], ["Be", 0.1699, 0.6863, 0.6965], ["O", 0.0098, 0.0043, 0.9666], ["Be", 0.8043, 0.4412, 0.8084], ["Be", 0.2634, 0.7912, 0.7528], ["Ba", 0.5336, 0.0834, 0.7756], ["Be", 0.6947, 0.8105, 0.929], ["Be", 0.5059, 0.7179, 0.7635], ["Be", 0.5991, 0.6106, 0.8153], ["Be", 0.2089, 0.5107, 0.7102], ["O", 0.5438, 0.6888, 0.917], ["O", 0.3029, 0.1524, 0.9646], ["O", 0.0223, 0.4886, 0.9636], ["O", 0.1753, 0.3656, 0.6439], ["O", 0.9751, 0.8941, 0.7268], ["O", 0.8425, 0.6506, 0.6412], ["O", 0.0047, 0.2284, 0.7775], ["O", 0.3444, 0.668, 0.6417], ["Be", 0.486, 0.5612, 0.706], ["O", 0.3374, 0.9486, 0.7371], ["O", 0.3377, 0.0412, 0.9164], ["Be", 0.3544, 0.3858, 0.7475], ["O", 0.3331, 0.4962, 0.6944], ["Be", 0.7229, 0.8448, 0.7748], ["O", 0.6253, 0.3412, 0.753], ["O", 0.1467, 0.826, 0.6405], ["O", 0.4843, 0.0529, 0.8666], ["O", 0.2167, 0.3722, 0.8685], ["Be", 0.8547, 0.0402, 0.8556], ["Ba", 0.5654, 0.3965, 0.9207], ["O", 0.6317, 0.1751, 0.9161], ["O", 0.3174, 0.1347, 0.6422], ["Be", 0.7531, 0.5443, 0.8531], ["Be", 0.1783, 0.9876, 0.6543], ["Be", 0.8677, 0.7716, 0.7467], ["O", 0.088, 0.5205, 0.7801], ["O", 0.7318, 0.4802, 0.6894], ["O", 0.1485, 0.5424, 0.6813], ["O", 0.4887, 0.4482, 0.8123], ["O", 0.9927, 0.5282, 0.6406], ["Be", 0.3794, 0.8187, 0.657], ["O", 0.9044, 0.0873, 0.8853], ["Be", 0.0034, 0.686, 0.655], ["Be", 0.0645, 0.5136, 0.7445], ["O", 0.1424, 0.305, 0.9628], ["Be", 0.1744, 0.4063, 0.8373], ["O", 0.7399, 0.6624, 0.8325], ["O", 0.7058, 0.9648, 0.6912], ["O", 0.8031, 0.1678, 0.9631], ["Be", 0.1355, 0.3084, 0.7541], ["O", 0.6915, 0.3982, 0.8327], ["Be", 0.0567, 0.6492, 0.7888], ["Be", 0.2666, 0.5164, 0.6628], ["Ba", 0.1455, 0.0195, 0.7767], ["O", 0.2074, 0.2714, 0.8203], ["O", 0.4956, 0.5175, 0.9637], ["Ba", 0.0347, 0.6613, 0.9212], ["O", 0.3749, 0.7312, 0.7747], ["O", 0.7948, 0.6165, 0.7382], ["O", 0.3722, 0.6972, 0.9624], ["Be", 0.4379, 0.8591, 0.9478], ["Be", 0.4029, 0.1193, 0.8508], ["O", 0.2909, 0.4457, 0.7727], ["Be", 0.3061, 0.9356, 0.7042], ["Be", 0.698, 0.0903, 0.7066], ["O", 0.6089, 0.6885, 0.6906], ["O", 0.4726, 0.9988, 0.9653], ["O", 0.8494, 0.8077, 0.7801], ["O", 0.8968, 0.3137, 0.6825], ["Be", 0.8565, 0.5644, 0.7113], ["O", 0.6641, 0.3197, 0.9639], ["O", 0.2928, 0.5639, 0.8219], ["O", 0.6231, 0.1532, 0.6893], ["Be", 0.9768, 0.3632, 0.7942], ["Be", 0.3399, 0.6754, 0.8491], ["Be", 0.4443, 0.7412, 0.8072], ["O", 0.1635, 0.794, 0.7782], ["O", 0.4413, 0.8222, 0.8349], ["Be", 0.5346, 0.3335, 0.8199], ["Ba", 0.0302, 0.14, 0.6881], ["Be", 0.6605, 0.8249, 0.709], ["Be", 0.0351, 0.2075, 0.8135], ["O", 0.6546, 0.8162, 0.9632], ["Be", 0.4998, 0.6571, 0.9516], ["O", 0.0868, 0.4348, 0.9131], ["Be", 0.6077, 0.678, 0.6573], ["Be", 0.7415, 0.2385, 0.6655], ["Be", 0.4825, 0.0398, 0.9035], ["O", 0.4321, 0.17, 0.8181], ["O", 0.0141, 0.3407, 0.8267], ["O", 0.8176, 0.333, 0.7871], ["O", 0.9038, 0.458, 0.7326], ["Be", 0.053, 0.8558, 0.7037], ["O", 0.1281, 0.1068, 0.917], ["Be", 0.3334, 0.4019, 0.8035], ["O", 0.0294, 0.9947, 0.6429], ["O", 0.5766, 0.7208, 0.7958], ["Be", 0.2398, 0.2539, 0.855], ["O", 0.744, 0.0028, 0.7821], ["O", 0.1871, 0.8594, 0.9632], ["O", 0.8, 0.5337, 0.8839], ["O", 0.196, 0.9834, 0.6899], ["O", 0.2259, 0.2389, 0.7405], ["O", 0.8052, 0.1688, 0.7334], ["O", 0.5333, 0.5246, 0.6424], ["Be", 0.2526, 0.566, 0.7856], ["Be", 0.2062, 0.4725, 0.891], ["O", 0.0155, 0.6975, 0.6919], ["Be", 0.8451, 0.7059, 0.8057], ["O", 0.6903, 0.3386, 0.6418], ["Be", 0.9632, 0.0292, 0.9077], ["Be", 0.2491, 0.0967, 0.9004], ["Be", 0.3146, 0.0146, 0.9505], ["Be", 0.5442, 0.9697, 0.8497], ["Be", 0.6855, 0.1966, 0.948], ["Be", 0.6708, 0.9708, 0.6564], ["Be", 0.4402, 0.7362, 0.9028], ["Ba", 0.4674, 0.2641, 0.6899], ["O", 0.7871, 0.1294, 0.6423], ["Be", 0.7433, 0.4949, 0.6572], ["O", 0.5027, 0.9584, 0.6416], ["O", 0.8577, 0.7018, 0.9635], ["O", 0.3171, 0.8216, 0.6861], ["O", 0.4574, 0.8775, 0.9145], ["Be", 0.0743, 0.3949, 0.9458], ["O", 0.1955, 0.6507, 0.7301], ["Be", 0.7831, 0.0183, 0.8144]]}, "definitions": "The barrier for holes is the channel's valence edge less the insulator's, and that for electrons is the insulator's conduction edge less the channel's. By our own rule, the glass's valence edge passes over one filled level for every 20 anions, which in oxides usually puts it 0.2 to 0.7 eV under the highest, and with nitrogen can put it further. Its conduction edge passes over up to as many empty levels that are spread over fewer than ten atoms.", "run_times": ["r²SCAN and HSE06 on the channel's crystal (8 atoms): 8 s on 16 vCPUs (Intel Xeon).", "melt, quench and vibrations of the glass with PET-MAD, 6 runs (142 atoms): 3,108 to 4,304 s each on 4 vCPUs (AMD EPYC).", "r²SCAN relaxation of the glass in the DFT code, 6 runs (142 atoms): 207 to 652 s each on 16 vCPUs (Intel Xeon).", "levels of the glass in the DFT code, once with HSE06 and twice with dielectric-dependent PBE0, 6 runs (142 atoms): 235 to 383 s each on 16 vCPUs (Intel Xeon).", "melt and quench of the insulator on the channel with PET-MAD, 10 runs (312 atoms): 708 to 2,829 s each on 16 vCPUs (AMD EPYC, Intel Xeon).", "r²SCAN relaxation of the stack in the DFT code, 10 runs (408 atoms): 236 to 445 s each on 16 vCPUs (Intel Xeon)."]}